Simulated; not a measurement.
{"formula": "Fe2O(PO4)", "space_group": "C2/c", "property": "band gap", "method": {"name": "HSE06, without phonons or spin–orbit coupling", "program": "dft", "known_error": "In our tests on 44 magnetic insulators of 3d metals, HSE06 missed the measured gap, mostly an edge of absorption, by 0.7 eV on average, and was usually too wide."}, "notes": ["HSE06 can hold up moments and open a false gap in a compound that is really a metal, as many with one d electron or a mixed valence are.", "Coordinates of k are in the reciprocal axes of the conventional cell.", "The remaining notes are on the crystal's structure and ground state.", "r²SCAN+U can choose the wrong magnetic order, or give one to a crystal that really has none."], "values": {"band_gap_eV": 0.82, "gap_type": "indirect", "valence_top_at": "zone-boundary point k = (1, 0, −0.5)", "conduction_bottom_at": "zone-boundary point k = (0.5, 0.5, −0.5)", "least_direct_gap_eV": 0.97, "least_direct_gap_at": "zone-boundary point k = (0.5, 0.5, −0.5)", "sizes_of_the_largest_moments_within_atomic_spheres_μB": {"Fe": 3.97}}, "measured": ["Measured on Fe2PO5 (Pnma): ordered moment 4.22 μB (for Fe, the larger of two iron sites, at 12.1 K)."], "structure": {"cell": {"a": 7.598, "b": 7.594, "c": 7.279, "beta": 121.05}, "sites": [["Fe", "4a", 0, 0, 0], ["Fe", "4c", 0.25, 0.25, 0], ["P", "4e", 0, 0.3753, 0.25], ["O", "4e", 0, 0.8872, 0.25], ["O", "8f", 0.0379, 0.2571, 0.1031], ["O", "8f", 0.1878, 0.4951, 0.3738]], "relaxed_in": "r²SCAN+U (U = 2.5 eV on Fe)", "starting_structure": "a measured one from the Crystallography Open Database"}, "ground_state": {"method": "r²SCAN+U", "program": "dft", "energy_above_hull_meV_per_atom": 2, "band_gap_eV": 0.45, "magnetic_order": "antiferromagnetic"}, "run_times": {"this_property": ["HSE06 single point with band energies, 2 runs (16 atoms, 45 k-points, spin-polarised): 4.1 min (bands at 2 k-points) and 4.7 min (bands at 3 k-points) on 16 vCPUs.", "PBEsol+U single point, 2 runs (16 atoms, 18 k-points, spin-polarised): 18 to 19 s each on 4 vCPUs (Intel Xeon).", "PBEsol+U search for the lowest filling of the orbitals (16 atoms, 18 k-points, spin-polarised, light settings): 19 s on 4 vCPUs (Intel Xeon).", "Together these used 2.4 vCPU-hours."]}}